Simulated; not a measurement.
{"formula": "Y2Fe2Al", "space_group": "P4/mbm", "property": "optical response and colour of a metal", "method": {"name": "r²SCAN", "program": "dft", "known_error": "In our tests on 21 metals, its reflectance near 633 nm missed the measured one by 4 percentage points in the median, but by 19 to 28 in copper, TiN and AuAl₂, and in an earlier test by 38 in VN."}, "notes": ["The spectrum is that of independent particles, without local fields or spin–orbit coupling. The free electrons' damping isn't calculated, but taken as 0.1 eV. The transitions between bands are smeared by 0.1 eV, and their lifetimes, which would smooth peaks and dips, are left out.", "A reflectance is a flat surface's at normal incidence, and the colour is that of its mirror reflection in daylight. They and ε are means over polarisations. The film is free-standing and has that mean ε, and the sunlight is AM1.5G. The sphere is far smaller than the wavelength, and a value for a range is a mean over photon energy.", "These are the figures of the magnetic order that is given, and can change much with that order. The plasma energy and colour can be far off if the moments are false.", "The lowest plasmon is taken as the first energy at which ε₁ rises through zero with an ε₂ under 2, or under 5 if that zero is sharp. The strongest peak of energy loss can lie far higher. Over 8 eV ε₁ often grazes zero, so the plasmon can be many eV wide, and another zero could have counted. Its energy hasn't been tested against measurement.", "The remaining notes are on the crystal's structure and ground state.", "r²SCAN puts the magnetic metals Cr, Fe and Co too low in energy beside many of their compounds, so one that has been made can seem unstable, most of all where that element is among its competing phases.", "r²SCAN can give a metal moments that are too large, or that the real one lacks, and can choose the wrong order."], "values": {"unscreened_plasma_energy_of_free_electrons_eV": 3.58, "least_unscreened_plasma_energy_over_polarisations_eV": 3.34, "polarisation_of_plasmon_and_onset": "along c", "lowest_plasmon_eV": 13.72, "interband_onset_eV": null, "reflectance_percent": {"450 nm": 55, "550 nm": 55, "633 nm": 54, "650 nm": 54}, "permittivity_at_633_nm": {"ε1": -0.07, "ε2": 21}, "interband_ε2": {"0.5 eV": 58, "0.75 eV": 46, "1 eV": 36, "1.25 eV": 27, "1.5 eV": 21, "2 eV": 21, "3 eV": 12, "5 eV": 5.0}, "plasmonic_quality_−ε1/ε2_at_633_nm": 0.0, "colour_CIELAB": {"L*": 79, "a*": 1, "b*": 1, "C*": 1}, "sunlight_absorbed_by_an_opaque_piece_percent": 41, "daylight_through_a_10_nm_film_percent": 24, "width_of_hyperbolic_range_eV": 0.0, "absorption_of_a_small_sphere_in_water_um2_per_um3": {"400 to 700 nm": 17, "700 to 1350 nm": 5.9}, "mean_interband_ε2_from_800_to_2500_nm": 36}, "structure": {"cell": {"a": 6.967, "c": 4.153}, "sites": [["Y", "4g", 0.1792, 0.6792, 0], ["Fe", "4h", 0.3832, 0.8832, 0.5], ["Al", "2b", 0, 0, 0.5]], "relaxed_in": "r²SCAN", "starting_structure": "a calculated one from the Alexandria database"}, "ground_state": {"method": "r²SCAN", "program": "dft", "energy_above_hull_meV_per_atom": 135, "magnetic_order": "ferromagnetic"}, "notes_on_the_results": {"notes": ["The free electrons' plasma energy is 3.58 eV (3.3 across c and 4.0 along c). The plasmon is given for light polarised along c, where the crystal conducts best. That polarisation's ε₁ first rises through zero at 1.79 eV, but with an ε₂ of 16 that is too damped to count as a plasmon. The lowest zero that is sharp, or has little loss, is the plasmon at 13.72 eV.", "For light polarised along c, the ε₂ of the transitions between bands is already over 1 at 0.3 eV, the lowest energy that is looked at, so no onset is given. A clear window, in which it stays under 1 just above the plasmon, is looked for only where the plasmon lies under 5 eV.", "At 633 nm, by axis, ε is −0.30 + 23i across c and 0.41 + 17i along c. Depending on the polarisation, it reflects 56% across c and 51% along c, a contrast of 5 points.", "The absorption of a small sphere of it in water has no strong, clear peak between 0.5 and 5 eV, but rises to 100 μm² per μm³ by 5 eV. The sphere's plasmon needs ε₁ near −3.5 and a small ε₂.", "From 1.65 eV to 1.78 eV, ε₁ is negative for one polarisation and positive for another, and that is the widest of several such stretches. But to count as hyperbolic it has to be larger in size than ε₂ in both, and no such range is 0.05 eV wide. Within that stretch it comes nearest at 1.75 eV, where ε is 0.99 + 21i across c and −0.75 + 16i along c."]}, "run_times": {"this_property": ["r²SCAN single point with independent-particle optics (10 atoms, 400 k-points, 200-point k-mesh for the optics, 162 bands, k·p interpolation between the k-points, spin-polarised): 4.6 min on 4 vCPUs (Intel Xeon)."]}}